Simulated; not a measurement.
{"formula": "YZn5", "space_group": "P6/mmm", "property": "orbital make-up of the electronic states", "method": {"name": "r²SCAN, with Löwdin's projections of the states", "program": "our DFT code", "known_error": "In our tests on 61 crystals, our DFT code and VASP agreed within 0.05 eV on a centre and 1 point on a share nine times in ten, but another choice of orbitals often changes a share by 10 to 60% of itself, and typically moves a centre by 0.1 eV, or by 0.3 for an early metal's d and 0.7 for a metal's p."}, "notes": ["Our DFT code projects the states on free atoms' orbitals, made orthogonal by Löwdin's method, and our own script averages over energy, so counts and shares are approximate.", "A shell's centre is the mean energy of the middle 80% of its filled states, over all its element's atoms, and its marks are the means around their 10% and 90% points. Its count includes its share of the bonds, so a formally empty shell has one too.", "In our tests against measurement (in arXiv:1505.05245 and arXiv:2007.11150), r²SCAN put the d states of Zn and Cd 1.6 to 3.2 eV too high.", "Energies are from the Fermi level, and states are counted down to −17 eV. A shell may have gaps between its marks, so its centre is a mean and needn't be a level. Weight in a distant band can pull a mark far out, and the centre too.", "Densities of states are of both spins, and are converged to about 5%, except beside narrow peaks and in dips. Those at the Fermi level are averaged over about 0.1 eV, so beside a steep edge they take in its tail.", "The d shell of Y is wide enough to take in part of the neighbours' states, so its weight in the filled states and at the Fermi level can be too high."], "caution": "Some of these results are doubtful; see the notes after them.", "structure": {"cell": {"a": 5.266, "c": 4.133}, "sites": [["Y", "1a", 0, 0, 0], ["Zn", "2c", "1/3", "2/3", 0], ["Zn", "3g", 0.5, 0, 0.5]], "relaxed_in": "r²SCAN", "starting_structure": "a calculated one from the Materials Project"}, "values": {"filled_shells": {"Y 4d": {"electrons_per_atom": 2.9, "centre_eV": -2.2, "lower_mark_eV": -6.9, "upper_mark_eV": -0.4}, "Zn 3d": {"electrons_per_atom": 10.0, "centre_eV": -7.76, "lower_mark_eV": -8.4, "upper_mark_eV": -7.2}}, "states_at_the_fermi_level_per_eV_per_atom": 0.3, "mean_states_per_eV_per_atom_in_ranges_from_the_fermi_level": {"−1.5 to 0 eV": 0.38, "−0.3 to 0 eV": 0.29, "0 to 0.3 eV": 0.29, "0 to 1.5 eV": 0.31}, "shares_at_the_fermi_level_percent": {"Y 4d": 47, "Zn 3d": 2, "the rest": 51}, "states_at_the_fermi_level_per_eV_per_atom_of_its_element": {"Y 4d": 0.83, "Zn 3d": 0.007}}, "ground_state": {"method": "r²SCAN", "program": "our DFT code", "energy_above_hull_meV_per_atom": 0, "magnetic_order": "none"}, "notes_on_the_results": {"notes": ["Within 1.5 eV of the Fermi level the density of states, per eV and atom and averaged over about 0.1 eV, is highest (0.51) at −0.95 eV. Within 1.5 eV of the Fermi level it is lowest (0.23) at +0.80 eV.", "The rest of the states lies in shells that aren't named, such as most elements' outer s, or in no orbital, as between the atoms. At the Fermi level it is so large that the named shells are a poor description. Most metals' empty p shells aren't projected on, so their neighbours' counts and shares take in part of that weight."]}, "run_times": {"this_property": ["Our DFT code, r²SCAN single point with density of states (6 atoms, 576 k-points, 3,600-point k-mesh for the density of states): 22 s on 4 vCPUs (Intel Xeon)."]}}